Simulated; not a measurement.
{"material": "amorphous Si₉₁O₉ at 2.358 g/cm³", "family": "covalent amorphous films", "design": {"base": "Si", "second": "O", "second_percent": 9, "third": null, "third_percent": 0, "fourth": null, "fourth_percent": 0, "packing": 100}, "nominal_atomic_percent": {"O": 9.0, "Si": 91.0}, "method": "One cell of this glass, which learned potentials quenched from the melt and DFT then relaxed. One cell's values scatter about the glass's. Springs hindered gas molecules from forming while it was hot, and where there is Si they also hinder any O from bonding to C or H. The density is an input. So fast a quench leaves far more dangling bonds than a real film has, and the composition may really crystallise or unmix. VASP then calculated the cells in r²SCAN+rVV10 at one k-point, without spin. A cell counts as relaxed if no force is over 0.15 eV/Å. A learned potential proposes how the ions follow a strain or a field, and directions in which it slides are pinned. That can leave one cell's modulus a fifth too high. The moduli are Voigt's averages, an upper bound. Neighbours are counted within 0.4 Å of the sum of their covalent radii but not across four-membered rings, and their means are over the atoms other than hydrogen. The mean bond length averages each kind of bond's median, and leaves out bonds to hydrogen. The formation energy is from the elements' crystals and molecules, whose runs had their own cutoff and k-meshes, with no correction. The electrons' responses are plain r²SCAN's. The spectrum is of independent electrons on a finer mesh, with the empty bands raised by HSE06's shift. The index is at 633 nm, from ε∞ in a finite field, with that spectrum's dispersion. A defect's absorption can pull a cell's index below √ε∞.", "check_against_measurements": {"summary": "Against measurements on deposited films, at their measured densities, this method's mean error, and its root-mean-square error in a change, were: Young's modulus 15% high and 31% (9 cases, and 4 with no value); index 31% high and 76% (10 cases, and 7 with no value); dielectric constant κ 4% low and 23% (13 cases, and 1 with no value). Over amorphous materials of all sorts, they were 1% high and 2% for 50 bond lengths, and 1% high and 13% for 53 coordination numbers. The index did no better than predicting no change. No formation energy or thermal conductivity was compared.", "properties": {"Young's modulus": {"bar": "missed, with an error in a change of 31%, against a bar of 22% and 143% for predicting no change", "least_change_taken_as_resolved": "37%"}, "dielectric constant κ": {"bar": "missed, with an error in a change of 23%, against a bar of 15% and 40% for predicting no change", "least_change_taken_as_resolved": "27%"}, "mean bond length": {"bar": "missed, with an error in a change of 2.7% among films, against a bar of 2% and 22% for predicting no change", "least_change_taken_as_resolved": "4%"}, "mean coordination number": {"bar": "missed, with an error in a change of 13% (15% among films), against a bar of 10% and 69% for predicting no change", "least_change_taken_as_resolved": "17%"}}, "failed": {"refractive index": "an error in a change of 76%, against a bar of 3.5% and 18% for predicting no change"}}, "atoms_in_the_cell": {"O": 9, "Si": 91}, "density_g_per_cm3": 2.358, "youngs_modulus_gpa": 115.0, "mean_coordination": 3.86, "mean_bond_length_angstrom": 2.29, "formation_energy_ev_per_atom": -0.105, "pressure_gpa": 0.844, "bulk_modulus_gpa": 76.232, "shear_modulus_gpa": 46.052, "hse06_gap_between_levels_at_gamma_ev": 0.411, "failures": ["It gave no response to a field. Its gap in r²SCAN is under 0.25 eV, which is too narrow for a finite field."], "structure_from_the_learned_potential": {"cubic_cell_side_angstrom": 12.388, "positions_angstrom": {"O": [[7.547, 8.237, 9.912], [8.176, 8.938, 0.071], [5.073, 8.735, 6.523], [6.576, 8.803, 4.473], [7.043, 9.866, 2.195], [5.06, 6.698, 4.897], [8.925, 6.644, 11.383], [4.593, 10.028, 3.184], [8.269, 2.676, 7.618]], "Si": [[7.044, 12.178, 3.973], [11.275, 7.424, 1.542], [3.321, 10.17, 9.137], [9.745, 5.133, 4.045], [4.058, 2.001, 3.576], [3.172, 5.131, 12.192], [1.188, 0.99, 9.5], [11.239, 5.848, 5.72], [3.453, 9.294, 11.274], [11.647, 2.192, 5.267], [4.629, 12.021, 8.903], [6.773, 8.898, 0.919], [10.531, 8.504, 8.259], [8.844, 9.618, 7.067], [0.848, 6.89, 10.236], [1.032, 7.206, 2.63], [4.238, 5.349, 5.46], [0.373, 11.356, 5.732], [1.742, 4.393, 7.963], [3.452, 1.472, 9.563], [7.178, 2.644, 6.377], [6.829, 3.252, 1.55], [2.888, 6.218, 7.118], [1.158, 0.905, 4.704], [11.79, 9.797, 2.444], [12.388, 12.167, 7.899], [3.391, 2.799, 7.647], [0.726, 11.708, 11.226], [1.453, 9.737, 12.305], [9.38, 12.276, 0.175], [9.211, 11.423, 3.85], [12.067, 3.969, 6.882], [9.754, 6.448, 7.477], [10.556, 9.308, 10.466], [11.651, 4.979, 10.638], [10.527, 11.679, 2.033], [3.935, 4.356, 3.372], [10.523, 1.637, 1.446], [7.402, 0.492, 11.516], [6.175, 10.103, 3.55], [0.363, 7.437, 4.872], [4.361, 6.653, 8.87], [2.216, 5.265, 1.975], [6.27, 4.912, 3.066], [11.622, 9.467, 4.736], [3.237, 1.408, 5.762], [8.863, 11.941, 7.136], [9.279, 7.234, 2.968], [1.65, 9.43, 2.173], [4.456, 11.961, 6.582], [7.122, 9.378, 8.777], [9.318, 9.174, 4.697], [10.947, 3.234, 3.289], [6.767, 0.326, 6.17], [10.287, 0.369, 8.807], [2.468, 0.436, 2.805], [3.911, 1.643, 11.864], [12.121, 8.232, 11.83], [5.471, 0.158, 0.406], [1.69, 4.411, 10.381], [10.543, 4.537, 8.616], [9.354, 2.557, 8.856], [8.169, 2.621, 10.847], [5.999, 1.234, 2.456], [6.527, 11.255, 10.066], [2.673, 10.37, 5.866], [10.994, 5.103, 0.561], [10.751, 11.65, 10.842], [1.012, 10.445, 9.133], [5.059, 3.686, 12.236], [4.927, 8.761, 8.175], [5.406, 10.298, 11.989], [7.672, 4.56, 4.997], [3.192, 7.025, 10.853], [10.43, 0.137, 5.507], [0.063, 2.73, 10.63], [7.903, 5.607, 12.196], [3.084, 10.616, 3.54], [5.308, 3.864, 6.998], [7.191, 6.712, 1.791], [0.454, 8.32, 8.325], [8.677, 8.232, 11.089], [6.039, 7.78, 5.622], [0.193, 2.162, 0.47], [7.525, 6.249, 6.751], [9.004, 3.586, 0.445], [0.254, 3.993, 1.839], [6.632, 4.379, 10.635], [1.976, 0.736, 0.514], [6.198, 5.315, 8.537], [1.866, 8.16, 6.462]]}}, "structure_relaxed_by_dft": {"cubic_cell_side_angstrom": 12.388, "positions_angstrom": {"O": [[7.54, 8.223, 9.899], [8.175, 8.938, 0.047], [5.071, 8.736, 6.524], [6.569, 8.81, 4.467], [7.058, 9.881, 2.19], [5.042, 6.703, 4.891], [8.93, 6.639, 11.333], [4.608, 10.051, 3.175], [8.323, 2.718, 7.572]], "Si": [[7.062, 12.199, 3.979], [11.259, 7.472, 1.561], [3.288, 10.167, 9.119], [9.747, 5.121, 4.049], [4.069, 1.991, 3.598], [3.172, 5.115, 12.178], [1.224, 1.016, 9.52], [11.225, 5.841, 5.723], [3.429, 9.296, 11.262], [11.665, 2.197, 5.29], [4.621, 12.006, 8.909], [6.787, 8.902, 0.92], [10.539, 8.549, 8.253], [8.845, 9.637, 7.052], [0.855, 6.902, 10.22], [1.026, 7.206, 2.613], [4.238, 5.342, 5.454], [0.28, 11.361, 5.735], [1.731, 4.385, 7.964], [3.488, 1.476, 9.592], [7.197, 2.652, 6.368], [6.852, 3.246, 1.539], [2.886, 6.214, 7.117], [1.175, 0.888, 4.765], [11.799, 9.768, 2.504], [0.042, 12.226, 7.889], [3.407, 2.796, 7.673], [0.727, 11.707, 11.205], [1.452, 9.742, 12.341], [9.388, 12.315, 0.187], [9.212, 11.432, 3.849], [12.049, 3.969, 6.902], [9.748, 6.48, 7.486], [10.567, 9.346, 10.469], [11.601, 4.94, 10.667], [10.528, 11.628, 2.021], [3.922, 4.345, 3.373], [10.588, 1.578, 1.531], [7.403, 0.465, 11.523], [6.191, 10.123, 3.545], [0.373, 7.38, 4.871], [4.354, 6.646, 8.868], [2.213, 5.27, 1.966], [6.253, 4.921, 3.041], [11.642, 9.41, 4.798], [3.255, 1.389, 5.788], [8.883, 11.959, 7.11], [9.272, 7.222, 2.951], [1.66, 9.442, 2.211], [4.477, 11.933, 6.582], [7.112, 9.381, 8.785], [9.338, 9.185, 4.692], [10.983, 3.227, 3.298], [6.781, 0.332, 6.181], [10.317, 0.388, 8.78], [2.462, 0.437, 2.836], [3.923, 1.618, 11.896], [12.111, 8.227, 11.835], [5.483, 0.128, 0.419], [1.643, 4.421, 10.382], [10.525, 4.565, 8.635], [9.353, 2.564, 8.855], [8.159, 2.582, 10.842], [6.004, 1.231, 2.457], [6.511, 11.235, 10.084], [2.638, 10.386, 5.863], [10.958, 5.098, 0.575], [10.752, 11.697, 10.829], [0.987, 10.463, 9.127], [5.063, 3.675, 12.227], [4.901, 8.767, 8.174], [5.381, 10.275, 11.999], [7.662, 4.564, 4.98], [3.182, 7.023, 10.848], [10.46, 0.129, 5.486], [0.011, 2.709, 10.621], [7.906, 5.605, 12.158], [3.103, 10.624, 3.557], [5.311, 3.857, 6.969], [7.171, 6.7, 1.753], [0.454, 8.327, 8.305], [8.692, 8.235, 11.064], [6.029, 7.786, 5.61], [0.182, 2.164, 0.47], [7.525, 6.262, 6.738], [8.981, 3.587, 0.418], [0.264, 3.996, 1.828], [6.624, 4.352, 10.602], [1.966, 0.752, 0.547], [6.192, 5.314, 8.505], [1.879, 8.159, 6.446]]}}, "run_times": ["melt and quenches on learned NEPs in LAMMPS, and an anneal on PET-MAD-S 1.6, 6 runs (100 atoms): 3,847 to 5,783 s each on 4 vCPUs (AMD EPYC).", "r²SCAN+rVV10 relaxation in VASP, 6 runs (100 atoms): 379 to 1,628 s each on 16 vCPUs (AMD EPYC, Intel Xeon).", "r²SCAN response to a field in VASP (100 atoms): 2,830 s on 16 vCPUs (AMD EPYC).", "r²SCAN+rVV10 force constants in VASP (100 atoms): 1,842 s on 16 vCPUs (AMD EPYC).", "r²SCAN+rVV10 elastic constants in VASP, 6 runs (100 atoms): 946 to 4,156 s each on 16 vCPUs (AMD EPYC, Intel Xeon).", "HSE06 levels in VASP, 4 runs (100 atoms): 113 to 940 s each on 16 vCPUs (AMD EPYC, Intel Xeon).", "r²SCAN optical spectrum in VASP, 4 runs (100 atoms): 580 to 1,280 s each on 16 vCPUs (AMD EPYC, Intel Xeon).", "r²SCAN response to a field in VASP, with no result, 3 runs: 105 to 154 s each on 16 vCPUs (AMD EPYC)."]}